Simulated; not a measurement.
{"formula": "LiNbO3", "space_group": "R-3", "property": "Seebeck coefficient against doping and temperature", "of": {"carriers": "electrons"}, "method": {"name": "Boltzmann equation at a constant relaxation time, on r²SCAN's bands with spin–orbit coupling", "program": "The DFT code and BoltzTraP2 26.3.1"}, "notes": ["BoltzTraP2 interpolated the bands from 263 k-points that symmetry leaves distinct, and misses further points near the edges by about 1 meV.", "Each mass is that of one parabolic band with as many electrons and the same conductivity or Seebeck coefficient.", "The values without an axis are for grains of all orientations side by side.", "While one sign of carrier conducts, the coefficient depends on how the relaxation time changes with energy, and not on its length. The second set of values has scattering in proportion to the density of states, which in doped crystals missed measurements by more, nearly always falling short, and sometimes had the wrong sign.", "Doping only moves the Fermi level in the static crystal's bands, which is crude at 10²¹ per cm³. Phonon drag and polarons are left out, and whether the crystal can be so doped or so heated isn't calculated.", "The remaining notes are on the crystal's structure and ground state.", "A real form can lie above another if it is made at high pressure or temperature. DFT can also misrank two forms, as r²SCAN puts rutile above anatase, and hcp Co above bcc.", "In a wide-gap oxide of Ti, V, Nb, Ta, Mo or W, the gap in r²SCAN is typically 0 to 15% below the measured edge of absorption, by our tests."], "caution": "Some of these results are doubtful; see the notes after them.", "structure": {"cell": {"a": 5.209, "c": 14.218}, "sites": [["Li", "6c", 0, 0, 0.1432], ["Nb", "6c", 0, 0, 0.3562], ["O", "18f", 0.0289, 0.3173, 0.2556]], "relaxed_in": "r²SCAN", "starting_structure": "a measured one from the Crystallography Open Database"}, "values": {"net_doping_per_cm3": [1e+18, 1e+19, 1e+20, 1e+21], "seebeck_coefficient_microvolt_per_K": {"300 K": [-793, -594, -396, -198], "600 K": [-843, -645, -446, -248], "900 K": [-870, -671, -473, -274]}, "seebeck_coefficient_with_scattering_by_density_of_states_microvolt_per_K": {"300 K": [-774, -576, -378, -188], "600 K": [-848, -650, -452, -255], "900 K": [-878, -680, -481, -283]}, "seebeck_coefficient_by_axis_microvolt_per_K": {"a": {"300 K": [-792, -593, -395, -197], "600 K": [-840, -642, -443, -244], "900 K": [-865, -667, -468, -269]}, "c": {"300 K": [-812, -614, -415, -217], "600 K": [-882, -683, -485, -288], "900 K": [-914, -715, -517, -318]}}, "conductivity_over_relaxation_time_1e18_per_ohm_m_s": {"300 K": [0.0081, 0.08, 0.8, 7.6], "600 K": [0.0062, 0.062, 0.62, 5.9], "900 K": [0.0052, 0.052, 0.52, 5.0]}, "conductivity_over_relaxation_time_by_axis_1e18_per_ohm_m_s": {"a": {"300 K": [0.011, 0.11, 1.1, 11], "600 K": [0.0086, 0.086, 0.85, 8.2], "900 K": [0.0071, 0.071, 0.7, 6.8]}, "c": {"300 K": [0.0015, 0.015, 0.15, 1.5], "600 K": [0.0014, 0.014, 0.14, 1.4], "900 K": [0.0014, 0.014, 0.14, 1.4]}}, "fermi_level_above_the_conduction_band_bottom_eV": {"300 K": [-0.19, -0.13, -0.07, 0.0], "600 K": [-0.42, -0.3, -0.18, -0.05], "900 K": [-0.66, -0.48, -0.3, -0.12]}, "conductivity_mass_in_electron_masses": {"300 K": [3.5, 3.5, 3.5, 3.7], "600 K": [4.6, 4.6, 4.6, 4.8], "900 K": [5.4, 5.4, 5.4, 5.6]}, "seebeck_mass_in_electron_masses": {"300 K": [10, 10, 10, 9.5], "600 K": [7.5, 7.5, 7.5, 7.2], "900 K": [6.1, 6.1, 6.1, 5.9]}, "highest_power_factor_over_relaxation_time_1e10_W_per_m_K2_s": {"300 K": 30, "600 K": 36, "900 K": 38}, "doping_at_that_power_factor_per_cm3": {"300 K": 1e+21, "600 K": 1e+21, "900 K": 1e+21}, "seebeck_coefficient_at_that_power_factor_microvolt_per_K": {"300 K": -198, "600 K": -248, "900 K": -274}, "gap_of_these_bands_eV": 4.42}, "ground_state": {"method": "r²SCAN", "program": "dft", "energy_above_hull_meV_per_atom": 31, "magnetic_order": "none"}, "notes_on_the_results": {"notes": ["The bands have a gap of 4.42 eV, against a gap of 4.42 eV without spin–orbit coupling.", "Within 0.3 eV of their bottom, the conduction bands have minima at the zone-boundary point k = (0, 0.5, 1) (3 valleys) and at a point near k = (0.56, −0.12, 0.5) (6 valleys, 0.11 eV higher). Here k is in the reciprocal axes of the conventional cell. Valleys with a barrier of under 15 meV between them count as one.", "The highest power factor is sought among the dopings of 10¹⁷ to 10²¹ per cm³ that give the coefficient the carriers' own sign, and leave the Fermi level within 0.5 eV of the gap. At 300, 600 and 900 K it is still rising at one of those limits.", "The remaining notes are on the crystal's structure and ground state.", "The crystal lies 31 meV per atom above another structure of this formula, a measured one (COD 2101175) in space group R3c."], "on_the_method": {"known_error": "In our only tests with gaps over 1 eV in r²SCAN, on three oxides and TiCoSb, whose gaps reach 2.2 eV, it fell short of all 14 measured coefficients, typically by a third."}}, "run_times": {"this_property": ["r²SCAN+SOC single point with band energies, 2 runs (10 atoms, 98 k-points): 8 s (bands at 60 k-points) and 22 s (bands at 235 k-points) on 16 vCPUs.", "BoltzTraP2, band interpolation and Boltzmann transport (10 atoms, 14 bands, 263 irreducible k-points): 9 s on 4 vCPUs (AMD EPYC).", "BoltzTraP2, band interpolation and search for valleys (10 atoms, 14 bands, 263 irreducible k-points): 3 s on 4 vCPUs (AMD EPYC).", "Together these used 8.8 vCPU-minutes."]}}